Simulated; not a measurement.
{"formula": "ThPb3", "space_group": "Pm-3m", "property": "shifts of the vibrations at Γ with pressure", "method": {"name": "harmonic modes at Γ, from force constants by perturbation theory in r²SCAN, in cells with 2% less and more volume, with the shape and atoms relaxed", "program": "The DFT code, with our own scripts for the modes and their slopes", "known_error": "In our only test on a metal, Sb, the slope was nearly twice the measured one, while in 14 insulators without moments, half of 62 measured slopes, all under 10 cm⁻¹ per GPa, were met within 0.4."}, "notes": ["A Grüneisen parameter is −d ln ν/d ln V, and a slope is that times the frequency over the bulk modulus, both at zero pressure and 0 K.", "In our tests, two codes' Grüneisen parameters differed by up to 0.15 for lines above 170 cm⁻¹, and mostly by up to 0.4 for those from 90 to 150, and none under 90 was compared. For a line near 90 cm⁻¹ that pressure softens fast, they were −5.9 and −4.4.", "In our tests on 20 non-magnetic metals in r²SCAN, 1.5 times the k-points along each axis changed the highest line's Grüneisen parameter by 3% or less in 18, and by 10 and 14% in the other two.", "The k-points can move a metal's low modes far: in our tests a denser mesh raised one by half in one metal, and made a large imaginary one real in another.", "The vibrations are calculated without spin–orbit coupling, which can shift them with such heavy atoms."], "caution": "Some of these results are doubtful; see the notes after them.", "structure": {"cell": {"a": 4.894}, "sites": [["Th", "1a", 0, 0, 0], ["Pb", "3c", 0, 0.5, 0.5]], "relaxed_in": "r²SCAN", "starting_structure": "a measured one from the Crystallography Open Database"}, "values": {"highest_mode_slope_cm-1_per_GPa": 3.8, "highest_mode_gruneisen_parameter": 2.4, "least_gruneisen_parameter_of_modes_from_50_cm-1": 1.5, "modes": [{"frequency_cm-1": 68, "symmetry": "T1u", "allowed_in": "infrared", "gruneisen_parameter": 1.5, "slope_cm-1_per_GPa": 1.6, "kinetic_energy_and_motion": "Pb 70%, Th 30%"}, {"frequency_cm-1": 73, "symmetry": "T2u", "allowed_in": "neither Raman nor infrared", "gruneisen_parameter": 2.1, "slope_cm-1_per_GPa": 2.4, "kinetic_energy_and_motion": "Pb 100%"}, {"frequency_cm-1": 102, "symmetry": "T1u", "allowed_in": "infrared", "gruneisen_parameter": 2.4, "slope_cm-1_per_GPa": 3.8, "kinetic_energy_and_motion": "Pb 57%, Th 43%"}], "bulk_modulus_GPa": 64}, "ground_state": {"method": "r²SCAN", "program": "dft", "energy_above_hull_meV_per_atom": 0, "magnetic_order": "none"}, "notes_on_the_results": {"notes": ["If it's really a metal, free electrons largely hide the infrared lines.", "A separate calculation of its harmonic spectrum, by frozen waves, found no imaginary mode at its own wavevectors.", "The remaining notes are on the crystal's structure and ground state.", "Spin–orbit coupling takes the ground state's density of states at the Fermi level from 0.76 to 0.95 per eV per atom. So large a change may come from a sharp peak, and is then unreliable."]}, "run_times": {"this_property": ["r²SCAN relaxation in a fixed cell, 3 runs (4 atoms, 2,048 k-points, 1 step): 7 s each on 4 vCPUs (AMD EPYC), summing to 21 s.", "r²SCAN DFPT Γ-point phonons with their ground state, 3 runs (4 atoms, 2,048 k-points): 2.4 to 3.6 min each on 16 vCPUs (Intel Xeon), summing to 9.2 min.", "Together these used 2.5 vCPU-hours."]}}